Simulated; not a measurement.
{"property": "segregation of a dopant, solute or vacancy to a planar fault", "host": "Au", "host_structure": "fcc", "fault": "intrinsic stacking fault on (1 1 1)", "guest": "Ti on a site of Au", "series": ["Guests on sites of Au at the intrinsic stacking fault on (1 1 1) in fcc Au"], "definition": "A segregation energy is that of the cell with the guest at a site, less that with it at the reference, 13.1 Å from the fault's middle. A negative one means that the fault binds the guest.", "method": "r²SCAN, with plane waves and PAW, in a fixed periodic cell of 132 sites, in which the faults lie 26 Å apart and the guest 10.1 Å from its images. The learned potential PET-MAD, which knows no charge, relaxed 15 starts, with the guest or its neighbours pushed off each site. r²SCAN relaxed every atom, from each ideal site, keeping each start's symmetry. The plane waves faded out smoothly about a cutoff of 420 eV, with Gaussian smearing of 0.2 eV, and energies are taken to zero width. It was relaxed on 4×4×1 k-points, and its energy is on 6×6×2. The DFT code's search for lower electronic states ran on each final structure, on the coarser mesh, and included magnetic ones. PBEsol and RPBE repeated the main sites as single points on r²SCAN's structures, at 330 and 330 eV. The structures were scaled by 0.990 for PBEsol and 1.018 for RPBE, which brings the pure host to that functional's own volume. There is no spin–orbit coupling, and no vibration or temperature. Neighbours are listed out to 3.56 Å, or to 1.22 times the nearest one's distance if that is more.", "known_errors": "No segregation energy has been checked directly. The changes that they imply in an intrinsic fault's energy missed their check against four measured alloys of Cu and Ag, with 5 to 10% of solute: all fell, as measured, but the median error was 75% (8 mJ/m²), and the three of Cu fell too far. Wider or longer cells, or denser k-meshes, moved the energies of ten substitutional solutes in nonmagnetic elemental metals by 0.005 eV (5%) on average, and at most by 0.02. Larger cells weren't tried in compounds. A search with three times the starts and no symmetry changed one of 13 cases drawn at random, none of them an interstitial, by over 0.01 eV. That was Ni in TiN, by 0.06, which can leave its site in several directions. A metal's expansion is an estimate, corrected by the finer mesh's stress and a guessed stiffness, and can differ by 0.05 Å from its relaxed structure's.", "segregation_energy_on_the_site_nearest_the_fault's_middle_eV": {"r2SCAN": 0.083, "PBEsol": 0.075, "RPBE": 0.069}, "agreement": "The methods agree on the sign. They span 0.014, or 19% of their mean size.", "lowest_site_near_the_fault": {"height_ang": -5.98, "segregation_energy_eV": {"r2SCAN": 0.01, "PBEsol": 0.004, "RPBE": 0.009}}, "sites": [{"height_ang": -1.2, "segregation_energy_eV": {"r2SCAN": 0.083, "PBEsol": 0.075, "RPBE": 0.069}, "r2SCAN": {"without_the_guest": {"stacking": "hexagonal", "neighbours_ang": "6 Au at 2.916, 3 Au at 2.925, 3 Au at 2.935", "bader_charge_e": 0.0}, "neighbours_ang": "6 Au at 2.868, 6 Au at 2.883", "move_off_the_site_ang": 0.01, "bader_charge_e": 1.6, "moment_muB": 0.72, "segregation_on_the_coarser_mesh_eV": 0.049}}, {"height_ang": -3.59, "segregation_energy_eV": {"r2SCAN": 0.019, "PBEsol": 0.017, "RPBE": 0.018}, "r2SCAN": {"without_the_guest": {"stacking": "cubic", "neighbours_ang": "9 Au at 2.916, 3 Au at 2.925", "bader_charge_e": 0.0}, "neighbours_ang": "12 Au at 2.871", "move_off_the_site_ang": 0.0, "bader_charge_e": 1.6, "moment_muB": 0.7, "segregation_on_the_coarser_mesh_eV": 0.0}}, {"height_ang": -5.98, "segregation_energy_eV": {"r2SCAN": 0.01, "PBEsol": 0.004, "RPBE": 0.009}, "r2SCAN": {"without_the_guest": {"stacking": "cubic", "neighbours_ang": "12 Au at 2.917", "bader_charge_e": 0.0}, "neighbours_ang": "12 Au at 2.870", "move_off_the_site_ang": 0.0, "bader_charge_e": 1.6, "moment_muB": 0.69, "segregation_on_the_coarser_mesh_eV": 0.003}}, {"height_ang": -10.74, "segregation_energy_eV": {"r2SCAN": 0.003}, "r2SCAN": {"without_the_guest": {"stacking": "cubic", "neighbours_ang": "12 Au at 2.916", "bader_charge_e": 0.0}, "neighbours_ang": "12 Au at 2.870", "move_off_the_site_ang": 0.0, "bader_charge_e": 1.6, "moment_muB": 0.68, "segregation_on_the_coarser_mesh_eV": 0.001}}, {"height_ang": -13.12, "role": "the reference", "stands_at_eV": 0.0, "r2SCAN": {"without_the_guest": {"stacking": "cubic", "neighbours_ang": "12 Au at 2.916", "bader_charge_e": 0.0}, "neighbours_ang": "12 Au at 2.870", "move_off_the_site_ang": 0.0, "bader_charge_e": 1.6, "moment_muB": 0.68}}], "change_in_the_fault's_energy_for_each_percent_of_those_sites_mJ_per_m2": {"about": "It's an estimate for dilute guests spread at random, with no segregation. One part sums the energies on the 6 atomic planes of Au nearest the fault, and is uncertain by about 0.7, from the reference alone. The other is from the fault's own stress, as each per cent changes the lattice by −0.028%, taken as alike along all axes.", "r2SCAN": 4.4, "its_parts": {"from_the_sites": 4.9, "from_the_lattice": -0.4}}, "relaxation_volume_at_the_reference_from_the_cell's_pressure_r2SCAN_ang3": -1.5, "clean_fault_r2SCAN": {"energy_mJ_per_m2": 30.8, "expansion_along_the_normal_ang": 0.04, "volume_for_each_site_ang3": 17.57}, "perfect_crystal_r2SCAN": {"space_group": "Fm-3m (225)", "unstrained_cell_to_which_the_indices_refer": {"a_ang": 4.124, "b_ang": 4.124, "c_ang": 4.124, "alpha": 90.0, "beta": 90.0, "gamma": 90.0}, "bulk_modulus_at_fixed_shape_and_sites_GPa": 154}, "structures_r2SCAN": {"about": "The atoms are those nearest the guest, in Å from it, with z along the fault's normal.", "cell_ang": [[8.749, -5.051, 0.0], [0.0, 10.103, 0.0], [0.0, 0.0, 26.241]], "at_a_height_of_-1.2_ang": ["Ti 0.000 0.000 0.000", "Au 1.428 2.487 -0.005", "Au 2.868 -0.007 -0.005", "Au -1.440 -2.481 -0.005", "Au 1.440 -2.481 -0.005", "Au -2.868 -0.007 -0.005", "Au -1.428 2.487 -0.005", "Au 1.435 0.828 -2.360", "Au 1.433 0.827 2.362", "Au 0.000 -1.657 -2.360", "Au 0.000 -1.654 2.362", "Au -1.435 0.828 -2.360", "Au -1.433 0.827 2.362", "Au -2.930 -1.692 -2.404", "Au 2.930 -1.692 -2.404", "Au 0.000 3.383 -2.404", "Au -2.932 -1.693 2.410", "Au 2.932 -1.693 2.410", "Au 0.000 3.385 2.410", "Au 0.000 0.000 4.791", "Au 4.368 2.522 -0.005", "Au 0.000 -5.043 -0.005", "Au -4.368 2.522 -0.005", "Au 2.913 3.365 -2.393", "Au 2.911 3.364 2.395", "Au 4.370 0.840 -2.393", "Au 4.369 0.839 2.395", "Au -1.457 -4.205 -2.393", "Au -1.458 -4.203 2.395", "Au 1.457 -4.205 -2.393"], "at_the_reference": ["Ti 0.000 0.000 0.000", "Au 1.436 0.829 -2.341", "Au -1.436 -0.829 2.341", "Au 1.436 -0.829 2.341", "Au 0.000 -1.658 -2.341", "Au 0.000 1.658 2.341", "Au -1.436 0.829 -2.341", "Au 1.435 2.486 0.000", "Au 2.871 0.000 0.000", "Au -1.435 -2.486 0.000", "Au 1.435 -2.486 0.000", "Au -2.871 0.000 0.000", "Au -1.435 2.486 0.000", "Au 2.935 1.695 2.395", "Au -2.935 -1.695 -2.395", "Au 0.000 -3.389 2.395", "Au 2.935 -1.695 -2.395", "Au -2.935 1.695 2.395", "Au 0.000 3.389 -2.395", "Au 1.456 0.841 4.751", "Au -1.456 -0.841 -4.751", "Au 0.000 -1.681 4.751", "Au 1.456 -0.841 -4.751", "Au -1.456 0.841 4.751", "Au 0.000 1.681 -4.751", "Au -4.368 -0.837 2.375", "Au 2.909 3.364 -2.375", "Au -2.909 -3.364 2.375", "Au 4.368 0.837 -2.375", "Au -1.459 -4.201 -2.375"]}, "run_times": ["r²SCAN relaxation of the perfect crystal, in the DFT code (1 atoms): 12 s on 8 vCPUs (AMD EPYC).", "r²SCAN relaxation of a fault, with single points of it and of the perfect crystal, in the DFT code (11 atoms): 203 s on 16 vCPUs (AMD EPYC).", "a search of a guest's sites and forms on the learned potential PET-MAD (132 atoms): 39 s on 16 vCPUs (AMD EPYC).", "r²SCAN runs of the wide cell without a guest, in the DFT code, 2 runs (132 atoms): 124 to 225 s each on 16 vCPUs (AMD EPYC, Intel Xeon 6975P-C).", "r²SCAN relaxation and single point of a guest at one site, in the DFT code, 5 runs (132 atoms): 3,007 to 8,415 s each on 16 vCPUs (AMD EPYC, Intel Xeon).", "PBEsol search for the perfect crystal's volume, in the DFT code (1 atoms): 5 s on 8 vCPUs (AMD EPYC).", "PBEsol single points on r²SCAN's structures, in the DFT code, 4 runs (132 atoms): 798 to 938 s each on 16 vCPUs (AMD EPYC, Intel Xeon 6975P-C).", "RPBE search for the perfect crystal's volume, in the DFT code (1 atoms): 5 s on 8 vCPUs (AMD EPYC).", "RPBE single points on r²SCAN's structures, in the DFT code, 4 runs (132 atoms): 1,346 to 1,892 s each on 16 vCPUs (AMD EPYC, Intel Xeon)."]}